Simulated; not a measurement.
{"material": "amorphous As₂₇Te₆₅S₈", "family": "selector and phase-change alloys", "design": {"base": "Te", "second": "As", "second_percent": 27, "third": "S", "third_percent": 8, "fourth": null, "fourth_percent": 0}, "nominal_atomic_percent": {"As": 27.0, "S": 8.0, "Te": 65.0}, "method": "One cell of this glass, which learned potentials quenched from the melt and DFT then relaxed. One cell's values scatter about the glass's. The melts were cooled under a load, which was chosen to bring six trial glasses near their measured densities. So fast a quench leaves more disorder than a real glass has, and the composition may really crystallise or unmix. VASP then calculated the cells in r²SCAN+rVV10 at one k-point, without spin. A cell counts as relaxed if no force is over 0.15 eV/Å. A learned potential proposes how the ions follow a strain or a field, and directions in which it slides are pinned. That can leave one cell's modulus a fifth too high. The moduli are Voigt's averages, an upper bound. Neighbours are counted within 0.4 Å of the sum of their covalent radii but not across four-membered rings, and their means are over the atoms. The mean bond length averages each kind of bond's median. The formation energy is from the elements' crystals and molecules, whose runs had their own cutoff and k-meshes, with no correction. The electrons' responses are plain r²SCAN's. The spectrum is of independent electrons on a finer mesh, with the empty bands raised by HSE06's shift. Tauc's line is fitted where α is 100,000 to 400,000 per cm. The index is at 1550 nm, from that spectrum alone. The index leaves out the defects' absorption, below the Tauc gap or under 0.25 eV in r²SCAN. A nearly gapless cell's index can be a fifth from the others'.", "check_against_measurements": {"summary": "Against measurements on chalcogenide films and glasses, this method's mean error, and its root-mean-square error in a change, were: density 3% low and 4% (32 cases, and 1 with no value); Young's modulus 14% low and 20% (32 cases); index 7% high and 11% (18 cases); dielectric constant κ 4% high and 24% (8 cases, and 2 with no value); Tauc gap 22% low and 29% (27 cases). Over amorphous materials of all sorts, they were 1% high and 2% for 50 bond lengths, and 1% high and 13% for 53 coordination numbers. Between like materials the Tauc gap did no better than predicting no change. There were too few cases to judge dielectric constant κ. No formation energy or thermal conductivity was compared.", "properties": {"density": {"bar": "met", "least_change_taken_as_resolved": "10%"}, "Young's modulus": {"bar": "missed, with an error in a change of 20%, against a bar of 13% and 44% for predicting no change", "least_change_taken_as_resolved": "22%"}, "refractive index": {"bar": "missed, with an error in a change of 11%, against a bar of 3.5% and 22% for predicting no change", "least_change_taken_as_resolved": "13%"}, "mean bond length": {"bar": "missed, with an error in a change of 2.7% among films, against a bar of 2% and 22% for predicting no change", "least_change_taken_as_resolved": "4%"}, "mean coordination number": {"bar": "missed, with an error in a change of 13% (15% among films), against a bar of 10% and 69% for predicting no change", "least_change_taken_as_resolved": "17%"}}, "failed": {"Tauc gap, between like materials": "an error in a change of 29%, against a bar of 9% and 24% for predicting no change"}}, "atoms_in_the_cell": {"As": 28, "S": 8, "Te": 67}, "density_g_per_cm3": 5.208, "youngs_modulus_gpa": 16.796, "mean_coordination": 2.427, "mean_bond_length_angstrom": 2.667, "formation_energy_ev_per_atom": 0.092, "refractive_index": 4.253, "tauc_gap_ev": 0.75, "bulk_modulus_gpa": 14.142, "shear_modulus_gpa": 6.45, "electronic_dielectric_constant": 14.953, "hse06_gap_between_levels_at_gamma_ev": 0.756, "failures": [], "structure_from_the_learned_potential": {"cubic_cell_side_angstrom": 14.828, "positions_angstrom": {"As": [[11.697, 4.621, 4.063], [14.528, 6.69, 8.405], [13.712, 5.061, 13.897], [12.633, 8.157, 5.374], [13.889, 1.791, 9.737], [0.303, 4.914, 10.074], [13.47, 11.549, 9.174], [1.026, 8.588, 9.335], [6.252, 1.374, 13.596], [14.018, 14.724, 3.281], [0.554, 14.548, 14.197], [6.865, 10.611, 7.788], [5.032, 13.37, 8.476], [9.445, 0.965, 8.906], [3.213, 2.322, 0.632], [1.162, 14.605, 4.74], [2.62, 3.325, 13.276], [1.273, 9.061, 3.002], [8.42, 4.184, 8.56], [14.478, 2.232, 12.132], [7.942, 8.999, 11.068], [6.103, 7.48, 11.821], [2.229, 12.574, 1.68], [3.135, 7.73, 8.273], [0.023, 0.251, 6.918], [0.449, 11.31, 0.453], [14.143, 2.458, 5.966], [9.29, 3.516, 2.05]], "S": [[0.727, 3.106, 8.813], [8.373, 2.562, 10.134], [12.885, 1.549, 4.309], [13.652, 0.27, 12.874], [1.843, 1.62, 12.02], [14.311, 10.204, 2.198], [13.931, 13.129, 0.429], [10.227, 5.606, 2.673]], "Te": [[10.395, 7.668, 13.458], [12.093, 3.81, 9.895], [12.576, 13.735, 6.901], [5.646, 1.199, 3.29], [7.918, 8.305, 8.514], [12.078, 2.474, 1.362], [4.069, 9.347, 11.299], [11.396, 6.061, 6.283], [4.773, 7.759, 3.505], [2.451, 11.217, 3.906], [7.477, 4.66, 5.296], [9.28, 2.399, 4.435], [6.654, 4.361, 2.426], [6.222, 11.951, 2.018], [8.317, 5.47, 12.394], [2.77, 11.943, 8.107], [11.061, 8.97, 3.34], [8.243, 0.739, 0.97], [0.592, 1.924, 1.011], [4.879, 13.426, 4.004], [6.927, 14.459, 11.751], [3.415, 5.347, 3.405], [11.534, 3.558, 13.761], [13.029, 12.514, 4.465], [3.936, 9.781, 6.701], [5.454, 6.634, 5.999], [3.771, 0.199, 6.884], [8.746, 12.289, 4.068], [11.405, 9.79, 9.239], [1.536, 12.204, 11.904], [6.025, 5.337, 8.995], [4.228, 0.069, 14.588], [5.047, 3.291, 12.148], [10.197, 14.521, 2.665], [9.839, 0.422, 13.362], [8.706, 7.793, 4.102], [0.937, 13.867, 9.781], [9.025, 12.509, 13.829], [13.157, 6.792, 0.956], [7.155, 9.985, 5.082], [12.799, 6.663, 12.061], [9.036, 12.228, 8.154], [11.745, 11.587, 12.348], [11.089, 9.983, 6.496], [11.197, 14.753, 10.55], [5.967, 4.905, 14.518], [2.111, 7.336, 12.431], [8.016, 13.897, 6.225], [1.554, 6.346, 6.582], [10.654, 12.054, 1.235], [2.833, 5.513, 10.511], [4.262, 14.257, 10.834], [4.027, 11.316, 0.25], [9.746, 6.003, 9.981], [2.138, 5.686, 0.987], [4.572, 3.009, 8.752], [6.377, 11.07, 10.753], [12.111, 9.763, 14.38], [6.107, 8.138, 14.396], [14.083, 5.638, 3.228], [14.266, 10.388, 11.499], [5.669, 2.186, 6.133], [2.715, 8.535, 0.804], [8.385, 9.544, 0.086], [0.1, 10.186, 7.44], [11.081, 2.662, 7.579], [1.7, 2.362, 4.845]]}}, "structure_relaxed_by_dft": {"cubic_cell_side_angstrom": 15.149, "positions_angstrom": {"As": [[11.833, 4.484, 3.669], [15.015, 6.657, 8.051], [14.015, 5.053, 14.164], [12.872, 7.931, 5.474], [14.386, 1.865, 9.943], [0.204, 5.166, 10.052], [13.643, 11.488, 9.301], [0.961, 8.549, 9.22], [6.305, 1.696, 14.076], [14.183, 0.043, 3.333], [0.593, 14.903, 14.458], [7.072, 11.229, 8.73], [5.074, 13.888, 8.998], [9.253, 0.85, 9.595], [3.14, 2.56, 0.66], [1.113, 15.016, 4.702], [2.611, 3.584, 13.561], [1.264, 9.46, 3.101], [8.486, 3.977, 8.676], [14.801, 2.354, 12.363], [8.052, 9.11, 11.636], [5.923, 8.034, 12.244], [2.292, 12.962, 1.63], [3.285, 7.864, 8.316], [0.088, 0.176, 6.944], [0.573, 11.666, 0.366], [14.37, 2.386, 6.202], [9.219, 2.936, 1.744]], "S": [[0.847, 3.221, 9.076], [8.47, 2.769, 10.602], [13.055, 1.578, 4.537], [14.036, 0.344, 13.081], [1.87, 1.831, 12.335], [14.71, 10.444, 2.012], [14.307, 13.463, 0.378], [10.501, 5.653, 2.198]], "Te": [[11.001, 7.884, 13.433], [12.351, 3.621, 9.84], [13.053, 13.812, 6.92], [4.905, 1.566, 3.555], [7.778, 8.732, 9.045], [11.841, 2.458, 1.298], [4.039, 9.775, 11.68], [11.523, 5.786, 6.027], [5.407, 8.864, 4.633], [2.401, 11.671, 3.927], [7.427, 4.743, 5.324], [9.213, 2.566, 4.338], [6.488, 4.571, 1.697], [6.278, 12.327, 2.182], [8.849, 6.205, 11.88], [2.849, 12.465, 8.453], [11.479, 9.025, 3.405], [8.307, 0.458, 1.317], [0.638, 1.875, 1.022], [4.946, 13.933, 3.997], [6.964, 14.923, 12.369], [4.283, 5.297, 3.386], [11.723, 3.729, 14.008], [13.223, 12.881, 4.325], [3.583, 9.89, 6.444], [5.768, 6.61, 6.816], [3.969, 0.328, 7.212], [8.828, 12.183, 4.347], [11.766, 9.578, 9.367], [1.387, 12.398, 12.221], [6.241, 5.343, 9.408], [4.254, 0.352, 14.961], [5.019, 3.45, 12.512], [10.311, 14.573, 2.968], [9.967, 0.389, 13.718], [9.315, 7.352, 3.469], [1.016, 13.943, 9.962], [9.379, 12.691, 14.287], [13.827, 6.928, 0.842], [7.902, 9.694, 5.588], [13.191, 6.601, 12.198], [9.401, 12.487, 8.383], [11.94, 11.905, 12.634], [11.369, 9.788, 6.611], [11.184, 15.129, 11.172], [5.961, 5.714, 14.441], [2.357, 7.709, 12.793], [8.134, 13.903, 6.424], [2.132, 6.053, 6.807], [11.007, 12.277, 1.385], [2.686, 5.886, 10.709], [4.308, 14.806, 11.326], [4.187, 11.759, 0.285], [10.089, 5.988, 9.391], [2.265, 6.017, 1.721], [4.76, 3.094, 8.514], [6.699, 11.594, 11.307], [12.44, 10.062, 14.66], [6.234, 8.733, 14.846], [14.29, 5.456, 3.109], [14.439, 10.559, 11.684], [6.086, 2.129, 6.218], [2.946, 8.726, 1.173], [8.795, 9.688, 15.112], [0.178, 10.429, 7.559], [10.99, 2.128, 7.954], [1.595, 2.44, 4.981]]}}, "run_times": ["melt and quench on a learned NEP in LAMMPS, and an anneal on PET-MAD-S 1.6, 6 runs (97 to 103 atoms): 1,180 to 1,270 s each on 4 vCPUs (AMD EPYC).", "r²SCAN+rVV10 relaxation in VASP, 6 runs (97 to 103 atoms): 954 to 5,790 s each on 16 vCPUs (AMD EPYC, Intel Xeon).", "r²SCAN response to a field in VASP, with no result, 3 runs: 118 to 137 s each on 16 vCPUs (AMD EPYC).", "r²SCAN+rVV10 elastic constants in VASP, 6 runs (97 to 103 atoms): 1,083 to 2,524 s each on 16 vCPUs (AMD EPYC, Intel Xeon).", "HSE06 levels in VASP, 4 runs (97 to 103 atoms): 234 to 355 s each on 16 vCPUs (AMD EPYC, Intel Xeon).", "r²SCAN optical spectrum in VASP, 4 runs (97 to 103 atoms): 612 to 881 s each on 16 vCPUs (AMD EPYC, Intel Xeon).", "r²SCAN response to a field in VASP (103 atoms): 3,242 s on 16 vCPUs (AMD EPYC).", "r²SCAN+rVV10 force constants in VASP (103 atoms): 845 s on 16 vCPUs (AMD EPYC)."]}